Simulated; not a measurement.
{"reaction": "[Ru(H₂O)₆]³⁺ + C₆H₅N₃ ⇌ [Ru(C₆H₅N₃)(H₂O)₅]³⁺ + H₂O", "what": "Binding of C₆H₅N₃, to give Ru(III) with 1 × benzotriazole, at a net charge of +3", "ligand": {"name": "benzotriazole", "as_a_neutral_molecule": "C₆H₅N₃", "SMILES_without_its_movable_protons,_and_with_its_donors_numbered": "c12ccccc1[n-:1][n:2][n:3]2"}, "about": "An equilibrium in water at 25 °C and infinite dilution, of the sort that decides what wet etches, cleans and polishes dissolve and keep in solution. A complex here has one central atom, and is given in its lowest form found, with whatever number of bound waters that has. Ions and ligands are crossed to fill series, so many of these species would really precipitate, polymerise or react further, or form too slowly to be seen, and none of that is considered.", "series": ["Binding of C₆H₅N₃, to give M(III) with 1 × benzotriazole, at a net charge of +3", "Binding of L, with a charge of 0, to give Ru(III) with 1 × L, at a net charge of +3", "Binding of C₆H₅N₃, to give Ru(III) with n × benzotriazole, at a net charge of +3"], "method": {"solvent": "There are two models of the water, both inside a continuum. The fuller one gives each solute 12 explicit outer waters, beyond any that are bound to its centre. The other has no outer waters. The continuum has no hydrogen bonds, and hydrates small or highly charged ions too weakly, so without outer waters a reaction that neutralises charge is often too favourable by many powers of ten.", "structures": "The learned potential OrbMol-v2, with a cheap continuum and corrections from DFT, searched the number of bound waters, the donors, the protons' places, the shape and the conformation. The lowest forms were then relaxed in B3LYP-D4 by PySCF, in C-PCM water with SMD's radii, with def2-SVP on H to F, def2-TZVP on heavier atoms (less the main groups' f functions), and diffuse functions on N, chalcogens and halogens. They were ranked by their free energy in ωB97M-V, the main method, less 8 kJ/mol for each bound water, which is our estimate of its gain from outer waters. The lowest was given outer waters, as were any close second and any likely form with one or two more bound waters, which may last only among outer ones. The lowest of those was then taken, by that method and the potential's vibrations, or by DFT's own where those were in doubt. It's used in every method. The model with no outer waters uses the form from which that cluster was begun, which needn't be its own lowest. Except under its clusters, a species is described below as it is with no outer waters.", "outer_waters": "The learned potential searched about 250 arrangements of the outer waters on that form, and B3LYP-D4 relaxed the whole of the likeliest cluster in which the solute keeps its protons and ligands. Its vibrations are from one-sided differences of DFT's forces, less the potential's estimate of their anharmonic error. A solute X has the chemical potential of X(H₂O)₁₂, less that of (H₂O)₁₂ at a twelfth of the liquid's concentration. One minimum so stands for the liquid's many arrangements. Bound waters may come off as it relaxes, which leaves more than 12 outer ones, and those further ones are subtracted at water's own chemical potential. The solute's conformation isn't searched again among the waters, so it may keep an inner hydrogen bond that they would really open. A free ligand, or an ion with only water's ligands, usually has the mean of two or three independent searches. Any CCSD(T) value with outer waters is ωB97M-V's, plus what CCSD(T) changes in the reaction without them, in which each proton is for this counted as H₃O⁺ less H₂O. There is none if a species has another form among the waters.", "free_energies": "All methods share the terms for nuclear motion: a rigid rotor with B3LYP-D4's unscaled harmonic vibrations, from differences of its forces, with Grimme's free-rotor entropy for modes under about 100 cm⁻¹. Small imaginary wavenumbers, which waters' nearly free turns often give, count as real. The terms include the spin's multiplicity and the symmetry number, which for a complex and its clusters is that of its donors on the nearest ideal polyhedron, halved if it's chiral and its ligand isn't. A linear complex has the whole molecule's, if that is larger. Other forms, conformers and orbital degeneracy aren't counted. Solutes are at 1 mol/L, and water is the pure liquid.", "energies": "Final energies are single points by PySCF, in the def2-TZVPD basis with density fitting, in SMD's continuum of water at 25 °C, with SMD18's radii for Br and I and at least 2 Å for each metal. Elements past Kr have def2's scalar-relativistic core potentials, and there is no other relativity, no spin–orbit coupling and no counterpoise correction. The second continuum is C-PCM, with 1.2 times the van der Waals radii (1.32 Å for H, and at least 2.4 Å for metals) and no surface tensions. The values in a vacuum are on the same structures. There most ions with two or more negative charges don't bind their last electrons, which only the basis holds in. Open shells are unrestricted. Several fillings of the centre's open shell were tried where its levels lie close.", "water": "With outer waters, a water molecule's chemical potential is the step from (H₂O)₁₂ to (H₂O)₁₃, by the means of about 16 searches of each. Without them, it's that of one molecule in the continuum, at 55.34 mol/L.", "properties": "Charges, spins and Wiberg's bond orders are of ωB97M-V's orbitals in SMD, in intrinsic atomic orbitals that are built on the free atoms' Hartree–Fock orbitals. The frontier levels are that calculation's too, where the lowest empty one is often a diffuse state, and the dipole is about the centre of mass.", "tests": "Of 464 species that were searched again with twice the starts, 13 came out over 14 kJ/mol lower with outer waters, which is 2.5 powers of ten in a constant, and 13 as much higher. The largest fall was 25 kJ/mol. Of 925 searches of outer waters on ions that had several, 1 ended over 25 kJ/mol above their middle one, or the lower of two. Such a stray is left out, but wouldn't be noticed in a complex with a ligand, which nearly always has only one. In 189 reactions with no outer waters, ωB97M-V/def2-QZVPPD was 2.9 kJ/mol from the main method on average (4.2% of their free energies' mean size). In 189 reactions with no outer waters, ωB97M-V by Psi4 was 0.9 kJ/mol from the main method on average (1.3% of their free energies' mean size).", "runs": "The runs below include those on rival forms, whose warnings needn't apply to the forms that are used."}, "doubts": ["Some of these results are doubtful; see the notes after them."], "results": [{"model": "with 12 outer waters", "equation": "[Ru(H₂O)₆]³⁺ + C₆H₅N₃ ⇌ [Ru(C₆H₅N₃)(H₂O)₅]³⁺ + H₂O", "known_error": "Against 553 binding constants that were measured, or follow from measured constants, ωB97M-V's values with 12 outer waters were 2.5 powers of ten off on average (50% of their mean size), with a mean error of +1.8. The other methods' average misses were: PBE0-D3(BJ) 3.3, r²SCAN-D4 2.9, CCSD(T) 2.5 (on 131). Between like-charged cases that differ only in the ion or the ligand, the 2741 changes were off by 67% of their measured mean size, and 92% of the 1754 of a power of ten or more had the right sign. Within one oxidation state, the 2708 changes were off by 67% of their measured mean size, and 92% of the 1736 of a power of ten or more had the right sign. The check of ωB97M-V, whose marks were 2 powers of ten, 50% and 85%, was missed. For the 270 with a ligand that we class, like this one, as binding by one donor, the mean error was +0.3, with a standard deviation of 1.9. Too few have this case's charges or this ion or this ligand to give an error for those.", "scatter": "Independent searches of one solute's outer waters scatter by about 6 kJ/mol, which here is a standard deviation of about 1.3 in the value.", "log₁₀ K of binding": {"ωB97M-V": 5.5, "PBE0-D3(BJ)": 4.5, "r²SCAN-D4": 4.9}, "agreement": "The 3 methods agree in sign, and span 1.0, or 18% of ωB97M-V's value. They share the structures and the model of the water, whose errors aren't in that spread."}, {"model": "with no outer waters", "equation": "[Ru(H₂O)₆]³⁺ + C₆H₅N₃ ⇌ [Ru(C₆H₅N₃)(H₂O)₅]³⁺ + H₂O", "known_error": "Against 553 binding constants that were measured, or follow from measured constants, ωB97M-V's values with no outer waters were 9.3 powers of ten off on average (185% of their mean size), with a mean error of +9.3. The other methods' average misses were: PBE0-D3(BJ) 10.0, r²SCAN-D4 10.1, LC-ωPBE-D3(BJ) 10.4, CCSD(T) 9.1 (on 188). Between like-charged cases that differ only in the ion or the ligand, the 2741 changes were off by 121% of their measured mean size, and 93% of the 1754 of a power of ten or more had the right sign. Within one oxidation state, the 2708 changes were off by 120% of their measured mean size, and 93% of the 1736 of a power of ten or more had the right sign. The check of ωB97M-V, whose marks were 2 powers of ten, 50% and 85%, was missed. For the 270 with a ligand that we class, like this one, as binding by one donor, the mean error was +6.9, with a standard deviation of 5.1. Too few have this case's charges or this ion or this ligand to give an error for those.", "log₁₀ K of binding": {"ωB97M-V": 6.7, "PBE0-D3(BJ)": 8.3, "r²SCAN-D4": 8.3, "LC-ωPBE-D3(BJ)": 7.9}, "agreement": "The 4 methods agree in sign, and span 1.6, or 24% of ωB97M-V's value. They share the structures and the model of the water, whose errors aren't in that spread.", "in_another_continuum": {"ωB97M-V in C-PCM": 9.9}}], "free_energy's_parts_kJ_per_mol": {"ωB97M-V energy in a vacuum": -332.7, "ωB97M-V SMD solvation": 277.2, "B3LYP-D4 nuclear motion, with spin and symmetry": 17.1, "total with no outer waters": -38.4, "ωB97M-V change to the model with outer waters": 7.0, "total with 12 outer waters": -31.3}, "species": [{"species": "[Ru(H₂O)₆]³⁺", "spin": "doublet", "spins_tried": ["doublet"], "ωB97M-V_⟨S²⟩": 0.752, "coordination_number": 6, "shape": "octahedral", "bonds_to_the_centre": [{"donor": "H₂O", "B3LYP-D4_lengths_Å": [2.025, 2.026, 2.033, 2.034, 2.084, 2.084], "ωB97M-V_bond_orders": [0.41, 0.41, 0.41, 0.41, 0.35, 0.35]}], "ωB97M-V_charges_e": {"Ru": 1.47, "H₂O, on average": 0.26}, "ωB97M-V_spin_on_the_centre": 0.92, "most_positive_proton": {"on": "O", "ωB97M-V_charge_e": 0.459, "B3LYP-D4_bond_length_Å": 0.975}, "ωB97M-V_levels_eV": {"highest filled": -10.667, "lowest empty": -1.834}, "ωB97M-V_dipole_D": 0.03, "ωB97M-V_SMD_solvation_energy_kJ_per_mol": -1990.6, "B3LYP-D4_zero_point_energy_kJ_per_mol": 409.2, "symmetry_number": 24, "searched": {"relaxations by the learned potential": 396, "constitutions ranked by DFT": 6, "forms that DFT began to relax": 10}, "its_clusters_with_outer_waters": [{"hydrogen_bonds_given_to_the_outer_waters": 12, "hydrogen_bonds_taken_from_them": 2, "ωB97M-V_charge_on_them_e": 0.99, "B3LYP-D4_bonds_to_the_centre_Å": {"H₂O": [2.018, 2.02, 2.039, 2.05, 2.105, 2.11]}, "ωB97M-V_chemical_potential_less_that_with_no_outer_waters_kJ_per_mol": -108.7}, {"hydrogen_bonds_given_to_the_outer_waters": 12, "hydrogen_bonds_taken_from_them": 2, "ωB97M-V_charge_on_them_e": 0.98, "B3LYP-D4_bonds_to_the_centre_Å": {"H₂O": [2.026, 2.027, 2.041, 2.057, 2.096, 2.103]}, "ωB97M-V_chemical_potential_less_that_with_no_outer_waters_kJ_per_mol": -104.3}, {"hydrogen_bonds_given_to_the_outer_waters": 12, "hydrogen_bonds_taken_from_them": 2, "ωB97M-V_charge_on_them_e": 1.02, "B3LYP-D4_bonds_to_the_centre_Å": {"H₂O": [2.021, 2.027, 2.031, 2.058, 2.094, 2.121]}, "ωB97M-V_chemical_potential_less_that_with_no_outer_waters_kJ_per_mol": -104.6}]}, {"species": "C₆H₅N₃", "spin": "singlet", "the_ligands'_movable_protons_are_on": {"ring N (like atom 1)": 1}, "most_positive_proton": {"on": "N", "ωB97M-V_charge_e": 0.377, "B3LYP-D4_bond_length_Å": 1.019}, "ωB97M-V_most_negative_donor's_charge_e": -0.27, "ωB97M-V_levels_eV": {"highest filled": -8.981, "lowest empty": 0.652}, "ωB97M-V_dipole_D": 5.94, "ωB97M-V_SMD_solvation_energy_kJ_per_mol": -43.2, "B3LYP-D4_zero_point_energy_kJ_per_mol": 279.1, "symmetry_number": 1, "searched": {"relaxations by the learned potential": 176, "constitutions ranked by DFT": 2, "forms that DFT began to relax": 2}, "its_clusters_with_outer_waters": [{"hydrogen_bonds_given_to_the_outer_waters": 1, "hydrogen_bonds_taken_from_them": 2, "ωB97M-V_charge_on_them_e": -0.08, "ωB97M-V_chemical_potential_less_that_with_no_outer_waters_kJ_per_mol": 19.0}, {"hydrogen_bonds_given_to_the_outer_waters": 1, "hydrogen_bonds_taken_from_them": 2, "ωB97M-V_charge_on_them_e": -0.08, "ωB97M-V_chemical_potential_less_that_with_no_outer_waters_kJ_per_mol": 19.6}, {"hydrogen_bonds_given_to_the_outer_waters": 1, "hydrogen_bonds_taken_from_them": 2, "ωB97M-V_charge_on_them_e": -0.07, "ωB97M-V_chemical_potential_less_that_with_no_outer_waters_kJ_per_mol": 11.4}]}, {"species": "[Ru(C₆H₅N₃)(H₂O)₅]³⁺", "spin": "doublet", "spins_tried": ["doublet"], "ωB97M-V_⟨S²⟩": 0.754, "coordination_number": 6, "shape": "octahedral", "opposite_each_other": ["H₂O and H₂O", "H₂O and H₂O", "H₂O and ring N (like atom 1) of C₆H₅N₃"], "bonds_to_the_centre": [{"donor": "ring N (like atom 1) of C₆H₅N₃", "B3LYP-D4_lengths_Å": [2.01], "ωB97M-V_bond_orders": [0.52]}, {"donor": "H₂O", "B3LYP-D4_lengths_Å": [2.037, 2.04, 2.077, 2.079, 2.084], "ωB97M-V_bond_orders": [0.4, 0.4, 0.36, 0.36, 0.33]}], "ωB97M-V_charges_e": {"Ru": 1.4, "C₆H₅N₃": 0.38, "H₂O, on average": 0.24}, "ωB97M-V_spin_on_the_centre": 0.92, "the_ligands'_movable_protons_are_on": {"ring N (like atom 1)": 1}, "most_positive_proton": {"on": "O", "ωB97M-V_charge_e": 0.458, "B3LYP-D4_bond_length_Å": 0.975}, "ωB97M-V_levels_eV": {"highest filled": -9.519, "lowest empty": -2.104}, "ωB97M-V_dipole_D": 9.69, "ωB97M-V_SMD_solvation_energy_kJ_per_mol": -1725.8, "B3LYP-D4_zero_point_energy_kJ_per_mol": 628.0, "symmetry_number": 4, "searched": {"relaxations by the learned potential": 880, "constitutions ranked by DFT": 33, "forms that DFT began to relax": 17}, "B3LYP-D4_harmonic_wavenumbers_cm⁻¹": "54 61 91 95 123 157 160 166 174 178 186 198 206 212 226 234 263 265 283 331 388 404 438 443 445 447 472 501 555 558 572 581 606 639 656 685 721 761 778 793 802 811 832 863 889 917 923 995 1021 1038 1068 1134 1150 1201 1271 1314 1321 1348 1427 1432 1482 1542 1586 1595 1598 1622 1623 1648 1674 3200 3210 3227 3243 3548 3681 3690 3698 3703 3706 3758 3770 3775 3776 3780", "B3LYP-D4_atoms_Å": "Ru 0.000 0.000 0.000; C 0.237 -3.374 2.522; C 0.809 -4.161 3.532; C 1.947 -3.640 4.129; C 2.497 -2.390 3.736; C 1.928 -1.612 2.739; C 0.770 -2.128 2.131; N -0.055 -1.666 1.122; N -1.008 -2.534 0.885; N -0.849 -3.541 1.706; H 0.381 -5.122 3.820; H 2.441 -4.206 4.922; H 3.398 -2.032 4.239; H 2.352 -0.656 2.438; O 0.805 1.107 1.565; O 1.898 -0.400 -0.631; O -0.828 -1.015 -1.611; O 0.028 1.715 -1.184; O -1.883 0.518 0.579; H -1.504 -4.326 1.671; H 0.934 2.050 1.361; H 0.306 1.077 2.401; H 2.000 -0.987 -1.402; H 2.566 -0.661 0.029; H -1.223 -1.878 -1.381; H -0.220 -1.183 -2.354; H -0.360 1.643 -2.074; H 0.885 2.167 -1.282; H -2.625 0.192 0.038; H -2.126 0.404 1.516", "its_clusters_with_outer_waters": [{"hydrogen_bonds_given_to_the_outer_waters": 11, "hydrogen_bonds_taken_from_them": 1, "ωB97M-V_charge_on_them_e": 0.84, "B3LYP-D4_bonds_to_the_centre_Å": {"ring N (like atom 1) of C₆H₅N₃": [2.013], "H₂O": [2.057, 2.058, 2.064, 2.069, 2.078]}, "ωB97M-V_chemical_potential_less_that_with_no_outer_waters_kJ_per_mol": -91.2}], "the_first_cluster's_B3LYP-D4_atoms_Å": "Ru 0.000 0.000 0.000; C 1.144 -3.834 1.350; C 2.051 -4.770 1.870; C 3.309 -4.280 2.188; C 3.657 -2.916 1.998; C 2.759 -1.991 1.484; C 1.482 -2.477 1.161; N 0.355 -1.876 0.638; N -0.601 -2.756 0.506; N -0.154 -3.914 0.921; H 1.776 -5.816 2.011; H 4.058 -4.962 2.597; H 4.664 -2.590 2.266; H 3.024 -0.945 1.337; O 0.983 0.788 1.653; O 1.792 -0.029 -1.023; O -0.972 -0.734 -1.673; O -0.428 1.907 -0.645; O -1.770 0.003 1.048; H -0.803 -4.710 0.841; H 1.720 1.382 1.374; H 0.348 1.285 2.239; H 1.670 -0.005 -2.010; H 2.404 0.692 -0.722; H -1.614 -1.490 -1.607; H -0.377 -0.849 -2.452; H -1.189 1.975 -1.295; H 0.300 2.542 -0.915; H -2.589 0.103 0.488; H -1.761 0.670 1.787; O 0.920 -0.282 -3.511; H 0.428 0.496 -3.902; H 1.323 -0.768 -4.245; O -2.521 1.925 -2.251; H -3.055 2.734 -2.244; H -3.064 1.240 -1.791; O 1.262 3.934 -3.972; H 0.946 4.806 -4.261; H 2.075 3.782 -4.481; O -0.541 1.797 -4.320; H 0.017 2.594 -4.189; H -1.247 1.847 -3.643; O -1.581 3.863 1.185; H -1.187 3.255 0.527; H -0.974 4.618 1.221; O -2.598 -4.943 -0.057; H -2.622 -5.695 -0.670; H -3.329 -5.110 0.559; O -3.790 0.006 -0.689; H -4.712 0.106 -0.406; H -3.687 -0.934 -0.967; O -2.956 -2.524 -1.505; H -3.323 -2.825 -2.350; H -2.826 -3.339 -0.965; O 2.947 2.017 0.224; H 2.572 2.762 -0.303; H 3.876 2.229 0.400; O -1.131 1.793 2.901; H -1.339 2.667 2.495; H -1.341 1.842 3.865; O 1.416 3.693 -1.262; H 1.173 4.552 -0.884; H 1.435 3.824 -2.244; O -1.705 1.937 5.573; H -2.414 1.335 5.851; H -0.950 1.698 6.135"}], "notes_on_the_results": {"doubts": ["[Ru(C₆H₅N₃)(H₂O)₅]³⁺: In a cluster with outer waters: It has an imaginary wavenumber of 102i cm⁻¹, which was counted as real, so it may not be a minimum."]}, "run_times": ["a search by a learned potential (OrbMol-v2, with a cheap continuum), with single points by B3LYP-D4 in C-PCM water in PySCF, 4 runs (3 to 19 atoms): 18 to 195 s each on 8 vCPUs (AMD EPYC).", "relaxation of the likeliest forms by B3LYP-D4 in C-PCM water, in PySCF, 2 runs (19 atoms): 747 to 863 s each on 8 vCPUs (AMD EPYC).", "a search by a learned potential (OrbMol-v2, with a cheap continuum), with single points and forces by B3LYP-D4 in C-PCM water in PySCF (19 atoms): 160 s on 8 vCPUs (Intel Xeon).", "relaxation of the likeliest forms by B3LYP-D4 in C-PCM water, in PySCF, 2 runs (3 to 14 atoms): 17 to 103 s each on 4 vCPUs (AMD EPYC).", "vibrations by B3LYP-D4 in C-PCM water, in PySCF, 2 runs (3 to 14 atoms): 5 to 401 s each on 4 vCPUs (AMD EPYC).", "def2-TZVPD single points in PySCF, in four functionals in SMD water, and in ωB97M-V also in C-PCM and a vacuum, 6 runs (3 to 19 atoms): 11 to 653 s each on 4 vCPUs (AMD EPYC, Intel Xeon).", "vibrations by B3LYP-D4 in C-PCM water, in PySCF (19 atoms): 388 s on 16 vCPUs (AMD EPYC).", "a search of outer waters by a learned potential (OrbMol-v2, with a cheap continuum), 7 runs (50 to 66 atoms): 809 to 1,341 s each on 32 vCPUs (AMD EPYC, Intel Xeon).", "relaxation with outer waters by B3LYP-D4 in C-PCM water, in PySCF, 6 runs (50 to 55 atoms): 621 to 1,447 s each on 16 vCPUs (AMD EPYC, Intel Xeon).", "vibrations with outer waters by B3LYP-D4 in C-PCM water, in PySCF, 21 runs (50 to 66 atoms): 1,050 to 3,821 s each on 32 vCPUs (AMD EPYC, Intel Xeon).", "def2-TZVPD single points in PySCF, in three functionals in SMD water, 6 runs (50 to 55 atoms): 852 to 2,246 s each on 16 vCPUs (AMD EPYC, Intel Xeon).", "a search by a learned potential (OrbMol-v2, with a cheap continuum), with single points by B3LYP-D4 in C-PCM water in PySCF, 2 runs (30 to 33 atoms): 683 to 745 s each on 16 vCPUs (AMD EPYC).", "relaxation of the likeliest forms by B3LYP-D4 in C-PCM water, in PySCF, 3 runs (30 atoms): 2,892 to 3,521 s each on 16 vCPUs (AMD EPYC).", "a search by a learned potential (OrbMol-v2, with a cheap continuum), with single points and forces by B3LYP-D4 in C-PCM water in PySCF, 2 runs (30 atoms): 926 to 932 s each on 16 vCPUs (AMD EPYC).", "def2-TZVPD single points in PySCF, in four functionals in SMD water, and in ωB97M-V also in C-PCM and a vacuum, 6 runs (30 atoms): 1,214 to 1,593 s each on 8 vCPUs (AMD EPYC, Intel Xeon).", "vibrations by B3LYP-D4 in C-PCM water, in PySCF (30 atoms): 1,100 s on 32 vCPUs (Intel Xeon).", "relaxation with outer waters by B3LYP-D4 in C-PCM water, in PySCF (66 atoms): 2,561 s on 32 vCPUs (AMD EPYC).", "def2-TZVPD single points in PySCF, in three functionals in SMD water (66 atoms): 2,490 s on 32 vCPUs (AMD EPYC)."]}